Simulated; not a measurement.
{"formula": "Ag4SiS4", "space_group": "C2", "property": "piezoelectric response", "method": {"name": "r²SCAN, from the Berry phases and stresses of strained cells, the Born charges and the vibrations at Γ, at 0 K", "program": "dft", "known_error": "In our tests of r²SCAN on three crystals like wurtzite, d₃₃ was 2 to 20% from the measured one, and a soft crystal's coefficients, or those whose electrons' and atoms' parts largely cancel, can be much further off."}, "notes": ["The remaining notes are on the crystal's structure and ground state.", "r²SCAN puts Cu's and Ag's filled d levels too high, so such a compound's gap is typically 0.6 to 1.1 eV too narrow, and can close."], "values": {"largest_longitudinal_e_C_per_m2": null, "largest_longitudinal_d_pC_per_N": null, "largest_shear_d_pC_per_N": null, "size_of_hydrostatic_d_pC_per_N": null, "largest_longitudinal_g_mV_m_per_N": null, "largest_thickness_coupling_k2_percent": null, "largest_shear_thickness_coupling_k2_percent": null, "largest_clamped_film_e31f_C_per_m2": null, "largest_harvesting_figure_GPa": null, "e_C_per_m2": null, "d_pC_per_N": null}, "structure": {"cell": {"a": 11.273, "b": 6.358, "c": 6.04, "beta": 121.05}, "sites": [["Ag", "2a", 0, 0, 0], ["Ag", "2b", 0, 0.4068, 0.5], ["Ag", "4c", 0.1456, 0.0233, 0.6143], ["Si", "2a", 0, 0.5085, 0], ["S", "4c", 0.1264, 0.6902, 0.3415], ["S", "4c", 0.1464, 0.3121, 0.9682]], "relaxed_in": "r²SCAN", "starting_structure": "a calculated one from the Alexandria database"}, "ground_state": {"method": "r²SCAN", "program": "dft", "energy_above_hull_meV_per_atom": 87, "magnetic_order": "none"}, "notes_on_the_results": {"notes": ["No reliable coefficients were found. A vibration at Γ is imaginary, at 49i cm⁻¹, so in r²SCAN the crystal would distort, unless zero-point motion or heat holds it. The response to a strain is given only at a minimum. That vibration's kinetic energy is 92% Ag. Moving the atoms along the vibration at 49i cm⁻¹ would lower the space group to P1."]}, "run_times": {"this_property": ["r²SCAN DFPT Γ-point phonons, permittivity and Born charges with their ground state (9 atoms, 5×5×5 k-mesh, further k-points of its own for the field's response): 2.7 min on 16 vCPUs (Intel Xeon)."]}}